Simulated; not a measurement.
{"property": "migration barrier of a dopant or an impurity", "host": "GaN", "host_structure": "wurtzite", "guest": "Si", "defect": "interstitial Si", "charge": 2, "unpaired_electrons": 0, "choice_of_charge": "A rough first look in r²SCAN tried the charges +4, +2 and 0. This one was taken as the lowest of those over part of the gap. It needn't be the stable one at a given Fermi level.", "definition": "The highest point of the lowest path that was found on which the guest can travel without end in at least one direction, counted from the defect's lowest form (a form is a relaxed local minimum), at a fixed charge and spin. As for diffusion in equilibrium, the path needn't pass through that form, though a guest that starts there has to get out of it first. The guest may take a host atom's site while that atom stays beside it (within 3.3 Å for the lowest form, unless the path has a lower one, and about 4.7 Å on the way, or 0.3 Å more in the larger cell). It leaves out the energy to form the defect, and any trapping at others.", "method": "Plane-wave PAW DFT in our DFT code, on the host's r²SCAN lattice, with the supercell fixed and all atoms free. Forms were relaxed from many starts and joined by climbing-image elastic bands, in r²SCAN at 420 eV, in 96 sites with one mean-value k-point. The search then went on from its low forms and hops in 300 sites with one mean-value k-point. In all it took 173 relaxations and 184 bands in r²SCAN. r²SCAN's barrier is from single points on the deciding structures, at 520 eV with 2×2×2 k-points. HSE06's adds to each of those the change from r²SCAN to HSE06 in the 96-site cell, where both relaxed the forms and the bands. HSE06 had no search of its own. The barrier has no spin polarisation. Single points at 420 eV, with the searches' k-points, then tested the lowest form and the highest saddle against r²SCAN's triplet and, if that lay under 2.5 eV above, against a start with opposite spins. Warnings about magnetism can come from those. A charged cell has a uniform background, and no correction, which would nearly cancel in a barrier. There is no zero-point, thermal, spin–orbit or added dispersion term.", "known_errors": "Against measured barriers of interstitials, r²SCAN missed 13 in covalent semiconductors, mostly silicon, by 0.11 eV on average (at worst 0.75 too low); 5 of H, Li and He in TiO₂, SnO₂ and In₂O₃ by 0.42 eV on average (at worst 1.15 too low); and 10 loosely measured ones, most in nitrides, by 0.43 eV on average (at worst 1.15 too low). HSE06 did about as well. None was of a halogen or in HfO₂, ZrO₂ or Al₂O₃, and a measured barrier can include trapping or be along a harder direction. The search can miss a lower form or path. A second one, with other random starts and twice the effort, moved 3 of 97 barriers by over 0.1 eV. VASP, on the same structures, came within 0.02 eV of 18 r²SCAN barriers of closed-shell defects in hosts with a gap, on average, and 0.11 at worst.", "doubts": ["Some of these results are doubtful; see the notes after them."], "migration_barrier_eV": {"r2SCAN": 1.25, "HSE06": 1.25}, "r2SCAN_barrier_is_for_travel": "within the (0 0 1) plane", "directions": {"about": "These are r²SCAN's as relaxed, and those by extent count from form A. Directions and planes are in the conventional cell, and stand for their equivalents, which together may span more dimensions than one path does. All but the lowest had a lighter search, and so are upper bounds.", "r2SCAN_barriers_by_extent_of_travel_eV": {"within the (0 0 1) plane": 1.25, "in all three dimensions": 1.66}, "if_it_never_rests_on_a_host_site": {"r2SCAN_barrier_eV": 0.91, "from_a_form_whose_r2SCAN_energy_is_eV": 0.33, "which_is": "Si between the sites. Nearest to the guest are 3 N at 1.74 to 1.84 Å."}}, "path": {"about": "Structures and energies here are r²SCAN's as relaxed, before the final single points, and energies count from form A. A letter stands for all of a form's copies by symmetry, and a hop may be taken either way. Up to five of the lowest forms are listed, with those on the path. Other atoms than those named may lie well off their sites.", "forms": {"A": {"r2SCAN_energy_eV": 0.0, "is": "Si 0.3 Å from a site of Ga, with a displaced Ga atom 2.4 Å from it. Nearest to the guest are 4 N at 1.73 to 1.82 Å."}, "B": {"r2SCAN_energy_eV": 0.17, "is": "Si 0.5 Å from a site of Ga, with a displaced Ga atom 2.2 Å from it. Nearest to the guest are 3 N at 1.76 to 1.79 Å."}, "C": {"r2SCAN_energy_eV": 0.19, "is": "Si on a site of Ga, with a displaced Ga atom 2.9 Å from it. Nearest to the guest are 4 N at 1.73 to 1.80 Å."}, "D": {"r2SCAN_energy_eV": 0.23, "is": "Si on a site of Ga, with a displaced Ga atom 2.7 Å from it. Nearest to the guest are 4 N at 1.76 to 1.81 Å."}, "E": {"r2SCAN_energy_eV": 0.26, "is": "Si on a site of Ga, with a displaced Ga atom 2.6 Å from it. Nearest to the guest are 4 N at 1.76 to 1.86 Å."}, "F": {"r2SCAN_energy_eV": 0.33, "is": "Si between the sites. Nearest to the guest are 3 N at 1.74 to 1.84 Å."}, "G": {"r2SCAN_energy_eV": 1.17, "is": "Si 0.9 Å from a site of Ga, with a displaced Ga atom 2.1 Å from it. Nearest to the guest are 2 N at 1.68 to 1.70 Å."}}, "hops": [{"hop": 1, "between": ["G", "F"], "largest_moves": "Si by 1.6 Å and Ga by 1.1 Å", "r2SCAN_energies_along_it_eV": [1.16, 1.25, 1.06, 1.06, 0.77, 0.33], "is_the_highest": true}], "a_sequence_of_hops_that_repeats": [1, 1], "at_the_highest_saddle": "Nearest to the guest are 2 N at 1.71 to 1.74 Å.", "r2SCAN_top_of_the_lowest_path_found_that_passes_through_A_as_relaxed_eV": 1.44}, "r2SCAN_as_relaxed_by_sites_in_the_supercell_eV": {"96": 1.2, "300": 1.25, "96, for the larger cell's form and saddle": 1.2}, "structures": {"about": "The cells are the host's r²SCAN ones. The atoms are those within 4.5 Å of the guest, in Å from it, as r²SCAN relaxed them. The saddle needn't lie beside the lowest form.", "space_group": "P6_3mc (186)", "conventional_cell_ang": [[3.183, 0.0, 0.0], [-1.591, 2.757, 0.0], [0.0, 0.0, 5.183]], "supercell_ang": [[0.0, 0.0, 15.55], [15.915, 0.0, 0.0], [-7.957, 13.783, 0.0]], "lowest_form": ["Si 0.00 0.00 0.00", "N -0.01 -0.06 1.73", "N -1.54 0.76 -0.36", "N 1.34 0.79 -0.83", "N -0.15 -1.66 -0.71", "Ga -1.66 -0.67 -1.66", "Ga 1.56 0.90 2.37", "Ga -1.70 0.89 2.30", "Ga -0.09 -1.93 2.34", "Ga 3.07 -0.07 -0.28", "Ga 1.46 2.72 -0.27", "Ga 1.49 -2.80 -0.28", "Ga -1.69 2.71 -0.24", "Ga 1.46 0.85 -2.90", "Ga -1.73 -2.88 -0.17", "Ga -3.45 -0.01 -0.06", "N 1.48 2.71 1.67", "N 3.09 -0.06 1.66", "N 1.48 -2.82 1.66", "N -1.71 2.73 1.71", "N 3.05 -1.89 -0.94", "N -1.71 -2.82 1.73", "N -0.13 3.60 -0.94", "Ga -0.11 -1.88 -3.22", "N 0.01 -0.04 -3.78", "N -3.34 -0.06 1.81", "N -3.26 -1.84 -0.93", "Ga -1.75 0.79 -3.43", "Ga 3.08 -1.90 2.30", "Ga -0.11 3.64 2.32"], "highest_saddle": ["Si 0.00 0.00 0.00", "N 0.46 -0.69 1.49", "N 0.45 1.20 -1.17", "Ga 0.22 -1.55 -1.54", "N -1.13 1.78 1.25", "Ga -1.32 2.03 -0.72", "Ga 0.51 1.15 2.19", "Ga -1.20 -1.82 1.95", "Ga 2.11 2.00 -0.61", "Ga -2.80 -0.96 -0.73", "N -1.54 -2.17 -1.60", "N 2.05 1.92 1.34", "N -2.76 -0.92 1.24", "N 2.06 -1.96 -1.42", "N -2.78 0.92 -1.33", "Ga 2.04 -1.81 1.95", "Ga 0.40 0.96 -3.22", "Ga -2.78 0.91 1.92", "Ga 3.55 -0.90 -0.68", "N 0.35 -0.96 -3.71", "N 3.58 -0.88 1.27", "N 3.57 0.94 -1.29", "N -1.17 -3.63 1.25", "Ga -1.28 -3.83 -0.69", "N 0.42 0.99 4.04", "N -1.21 3.79 -1.33", "Ga 3.62 0.95 1.95", "Ga -1.41 -1.97 -3.51", "Ga 2.01 -3.75 -0.67", "N 1.98 -3.63 1.27", "Ga -1.18 3.72 1.92", "Ga 2.11 -1.91 -3.39", "Ga -2.81 0.93 -3.29", "N -1.17 -1.81 3.88", "N -1.19 1.85 -3.87", "N 2.02 3.76 -1.31"]}, "notes_on_the_results": {"doubts": ["In r²SCAN a form with the displaced host atom further from the guest, or the host further rearranged, lies up to 0.3 eV below the lowest compact form. It isn't the zero here, so the barrier may be too low by that much, or the defect may break up before it travels."]}, "warnings_in_any_run_including_those_set_aside": {"cutoff_below_recommended": "The cutoff of 420 eV is below the recommended 500 eV.", "neb_end_point": "The last end point has a residual force of 0.05 eV/Å, so the barrier from this end point is underestimated.", "barrier_in_doubt": "The path is highest at an end point, so it has no barrier, to the accuracy of force_tolerance.", "lost_moment": "An atom or the cell lost its initial magnetic moment."}, "run_times": ["a first look at one charge, with several r²SCAN relaxations side by side, in our DFT code (97 atoms): 289 s on 16 vCPUs (AMD EPYC).", "a stretch of the search, which is many r²SCAN relaxations and elastic bands, in our DFT code, 7 runs (97 to 301 atoms): 2,133 to 7,236 s each on 16 vCPUs (AMD EPYC).", "r²SCAN single point, in our DFT code, 2 runs (97 atoms): 20 to 25 s each on 16 vCPUs (AMD EPYC).", "r²SCAN single point, at the higher cutoff and on the finer mesh, in our DFT code, 5 runs (301 atoms): 399 to 469 s each on 16 vCPUs (AMD EPYC).", "relaxations in r²SCAN and then in HSE06, in our DFT code, 3 runs (97 atoms): 94 to 125 s each on 16 vCPUs (AMD EPYC).", "elastic bands in r²SCAN and then in HSE06, with their ends' relaxations, in our DFT code, 2 runs (97 atoms): 579 to 607 s each on 16 vCPUs (AMD EPYC).", "HSE06 single point, in our DFT code (97 atoms): 88 s on 16 vCPUs (AMD EPYC).", "r²SCAN single points that test a closed shell against spin-polarised states, in our DFT code (301 atoms): 721 s on 16 vCPUs (AMD EPYC).", "r²SCAN and HSE06 single points that test a closed shell against spin-polarised states, in our DFT code, 2 runs (97 atoms): 447 to 577 s each on 16 vCPUs (AMD EPYC)."]}